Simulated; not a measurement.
{"formula": "Rb2NbBr5Cl", "space_group": "I4mm", "property": "refractive index and optical absorption", "method": {"name": "r²SCAN+rVV10 by independent particles, moved to HSE06's gap, without excitons, local fields, phonons or spin–orbit coupling", "program": "dft", "known_error": "We have no test on magnets, and in our tests on 54 other crystals with direct gaps over 1.2 eV, it missed the refractive index measured below the gap by 3% on average."}, "notes": ["The onsets share the error of HSE06's gap. In our one test on a magnet of a 4d or 5d metal HSE06's gap was about 2 eV wider than the measured one, and in 44 magnetic insulators of 3d metals it missed by 0.7 eV on average.", "The remaining notes are on the crystal's structure and ground state.", "Without a U, the gap in r²SCAN+rVV10 of a compound with moments on an open d shell can be several times too narrow.", "r²SCAN+rVV10 can choose the wrong magnetic order, or give one to a crystal that really has none."], "caution": "Some of these results are doubtful; see the notes after them.", "structure": {"cell": {"a": 7.609, "c": 9.794}, "sites": [["Rb", "4b", 0, 0.5, 0], ["Nb", "2a", 0, 0, 0.2476], ["Br", "2a", 0, 0, 0.506], ["Br", "8c", 0.2421, 0.2421, 0.2504], ["Cl", "2a", 0, 0, 0.0059]], "relaxed_in": "r²SCAN+rVV10", "starting_structure": "a calculated one from the Alexandria database"}, "values": {"refractive_index_at_long_wavelengths": 1.94, "electronic_permittivity": 3.78, "refractive_index_at_589_nm": 2.03, "refractive_index_at_589_nm_by_polarisation": {"across c": 2.01, "along c": 2.07}, "birefringence_at_long_wavelengths": 0.057, "birefringence_at_589_nm": 0.079, "abbe_number": null, "onset_of_direct_absorption_at_1_per_μm_eV": 1.8, "onset_above_band_gap_eV": 0.26, "onset_of_direct_absorption_at_10_per_μm_eV": 3.01, "direct_absorption_at_589_nm_per_μm": 0.084, "efficiency_of_an_ideal_solar_cell_0.5_μm_thick_by_direct_absorption_percent": 6.0}, "ground_state": {"method": "r²SCAN+rVV10", "program": "dft", "energy_above_hull_meV_per_atom": 0, "magnetic_order": "antiferromagnetic"}, "notes_on_the_results": {"notes": ["Every transition is moved up by 1.09 eV, which makes the least direct gap 1.53 eV, as in HSE06. That is also its band gap.", "The transition across r²SCAN+rVV10's least direct gap is forbidden or nearly so: its Kane energy 2|p|²/m is under 0.01 eV. The first transition at that point whose mean Kane energy is 1 eV or more lies 2.13 eV higher.", "Some polarisation reaches 1 per μm at 1.78 eV, but from 1.87 to 2.95 eV none does, and only at 3.09 eV do they all. In between, the strongest absorption falls back to 0.00 per μm, at 2.73 eV.", "Up to 9 eV, the mean ε₂, smoothed by 0.1 eV, has peaks of 0.11 at 1.8 eV, 0.63 at 3.0 eV, 3.3 at 4.1 eV and 3.4 at 6.6 eV.", "Light of 589 nm lies above the direct gap, so the index there is the real part of a complex one, which we haven't tested and which can change fast with the wavelength. The mean index rises by 0.1232 from 656 to 486 nm, for an Abbe number of 8.4, which doesn't count, since the crystal absorbs at or near those wavelengths.", "Sunlight (AM1.5G) offers 27.8 mA/cm² above the band gap of 1.53 eV, of which a film 500 nm thick on a mirror, with no reflection at its front, absorbs 5.5. With only the radiative loss of a perfect absorber with that gap, a film's efficiency would be 6.0%. That is as uncertain as the absorption near the edge.", "The shift exceeds the gap that it corrects, so the strength of the absorption near the edge is uncertain. Where that absorption is strong, the index is uncertain too, even at long wavelengths. In a magnet one shift for all transitions is crude, and those within an ion's own shell, which colour many such crystals, are missing.", "The order of its spins splits polarisations that the given structure makes alike, so the spread of the onsets is unsure, and the birefringence may owe something to that order.", "A weaker band lies below the main absorption, and the onset at 1 per μm may be either's."]}, "run_times": {"this_property": ["HSE06 single point with band energies (18 atoms, 16 k-points, bands at 6 k-points, spin-polarised): 2.2 min on 16 vCPUs (Intel Xeon).", "r²SCAN+rVV10 single point with independent-particle optics (18 atoms, 64 k-points, 182 bands, k·p interpolation between the k-points, spin-polarised): 2.5 min on 16 vCPUs (Intel Xeon).", "r²SCAN+rVV10 single point with independent-particle optics (18 atoms, 64 k-points, 1 k-point for the optics, 34 empty bands, spin-polarised): 46 s on 16 vCPUs (Intel Xeon).", "Together these used 87 vCPU-minutes."]}}